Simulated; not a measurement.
{"formula": "InAsS3", "space_group": "Pnma", "property": "point defect", "of": {"defect": "In vacancy"}, "method": {"name": "HSE06 supercell at one k-point, with the atoms held where r²SCAN+rVV10 left them after a search in PBEsol, and corrected for its size", "program": "VASP 6.6.1, with our DFT code for the band gap and the permittivities, and pydefect 0.10.1 for the correction"}, "notes": ["Charges from +3 to −3 were calculated, in a supercell of 60 atoms whose images lie 9.5 Å apart. There, at one mean-value k-point, away from Γ, VASP relaxed 54 defect structures with PBEsol, and then, with r²SCAN+rVV10, the best at each charge that the defect held. A relaxation stops, often at its first step in the second functional, once it is predicted to gain under 4 meV more in the first or 8 meV in the second, and that gain is counted. One that runs out of steps may have up to 50 meV left. The size correction (after Kumagai and Oba) uses a static permittivity of 12 to 30 by axis.", "Only the nearest neighbours are listed, so longer bonds may be left out.", "The remaining notes are on the crystal's structure and ground state.", "The gap in r²SCAN+rVV10 is typically 20 to 30% too narrow, by our tests."], "caution": "Some of these results are doubtful; see the notes after them.", "values": {"host_band_gap_eV": 1.66, "stable_charges": [3, -1], "further_charges_may_be_stable": true, "transition_levels": [{"charges": "+3/-1", "above_valence_band_eV": 0.93, "below_conduction_band_eV": 0.73}]}, "structure": {"cell": {"a": 9.501, "b": 3.68, "c": 13.216}, "sites": [["In", "4c", 0.1467, 0.25, 0.0414], ["As", "4c", 0.0479, 0.25, 0.634], ["S", "4c", 0.0011, 0.25, 0.8794], ["S", "4c", 0.1583, 0.25, 0.4807], ["S", "4c", 0.3162, 0.25, 0.2001]], "relaxed_in": "r²SCAN+rVV10", "starting_structure": "a guess, made by putting other elements into another crystal's structure, and relaxing or resizing it with learned potentials"}, "ground_state": {"method": "r²SCAN+rVV10", "program": "our DFT code", "energy_above_hull_meV_per_atom": 43, "magnetic_order": "none"}, "notes_on_the_results": {"notes": ["VASP then ran HSE06 on seven of the defect's structures and on the perfect cell, with the atoms held. Those are the states that were stable in r²SCAN or might become so, and the hybrid hasn't tested any other charge. The valence-band top is the perfect cell's highest level, moved by r²SCAN's step from its k-point to the true top, and the gap of 1.7 eV is HSE06's by our DFT code.", "As the Fermi level rises through the gap, the defect's charge goes from +3 to −1. (+3/−1) lies 0.93 eV above the valence-band top and 0.73 eV below the conduction-band bottom. It takes more than one electron at once (negative U), and there the charge +2 lies 0.67 eV higher, +1 lies 0.04 eV higher and 0 lies 0.54 eV higher.", "Counting from the valence-band top, the study from r²SCAN+rVV10's energies, in the same gap, has (+3/+1) at 0.82 eV; (+1/−1) at 0.86 eV.", "At a charge of −1, one S atom nearby moves 1.1 Å towards the site, and then has 1 S at 2.13 Å and 1 In at 2.57 Å, while one other S atom moves 0.6 Å. At a charge of +3, one S atom nearby moves 1.8 Å towards the site, and then has 2 S at 2.06 to 2.09 Å, while one other S atom moves 1.1 Å, and 5 atoms have between them formed 3 S–S bonds of 2.04 to 2.09 Å.", "At a charge of +1 and −1 at least one starting structure didn't settle, or rearranged the whole cell, and is left out. At a charge of −1 or above, the vacancy's holes can bond the anions around it in many ways. So further starting structures brought those anions together, or moved one towards the empty site. The most promising new structures, if any, were also relaxed in r²SCAN+rVV10, and count where it finds them clearly lower. A still lower one isn't ruled out.", "The study in r²SCAN has these doubts, which the hybrid hasn't tested. With the Fermi level at the conduction-band bottom, As on In's site and a distant vacancy of As together cost 0.6 eV less, so there this vacancy may turn into such a pair.", "The remaining notes are on the crystal's structure and ground state.", "An estimate puts this formula's other structure higher. It rests on a stored DFT result in our DFT code's r²SCAN, shifted by a fit to the scale of our DFT code's r²SCAN+rVV10. Only the shift depends on a structure that a learned potential relaxed."], "on_the_method": {"known_error": "This sort of defect wasn't checked systematically, but donors' levels deeper than 0.1 eV were 0.3 eV from measured ones on average, and anion vacancies' 0.5 eV."}}, "run_times": {"this_property": ["Our DFT code, r²SCAN single point, 2 runs (20 atoms): 17 s (20 k-points) and 25 s (84 k-points) on 4 vCPUs (AMD EPYC).", "Our DFT code, r²SCAN single point with band energies (20 atoms, 20 k-points, bands at 68 k-points): 10 s on 16 vCPUs (AMD EPYC).", "Our DFT code, r²SCAN single point with band energies, 3 runs (20 atoms, 20 k-points): from 14 s (bands at 7 k-points) to 28 s (bands at 18 k-points) on 4 vCPUs (AMD EPYC), summing to 58 s.", "Our DFT code, HSE06 single point with band energies (20 atoms, 32 k-points, bands at 3 k-points): 3.2 min on 32 vCPUs (Intel Xeon).", "Our DFT code, r²SCAN single point with band energies (20 atoms, 48 k-points, bands at 4 k-points): 23 s on 4 vCPUs (Intel Xeon).", "Our DFT code, r²SCAN DFPT Γ-point phonons, permittivity and Born charges with their ground state (20 atoms, 60 k-points, further k-points of its own for the field's response): 4.6 min on 16 vCPUs (Intel Xeon).", "pydefect, finite-size charge corrections, 72 runs: 2 to 6 s each on 4 vCPUs, summing to 2.9 min.", "Its runs, timed or not, include those on the perfect crystal, and the semilocal search for the defect's structures."]}}